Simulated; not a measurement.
{"formula": "YCrSe3", "space_group": "Pnma", "property": "electric field gradients and quadrupole couplings", "method": {"name": "r²SCAN", "program": "dft", "known_error": "In our tests on 74 crystals, none a known magnet or with a U, 83 quadrupole couplings lay typically 10% from the measured ones, but small ones can be far off, and in four salts with nearly degenerate d orbitals Fe's Mössbauer splittings were mostly 1.6 to 3 times too large."}, "notes": ["The gradients are for atoms at rest. Vzz is the tensor's principal value of largest size. A coupling is the size of eQVzz/h, for the isotope's tabulated quadrupole moment Q (Stone, IAEA, INDC(NDS)-0833, 2021). A site's number counts its element's sites in the structure's order.", "The gradients are those of the magnetic state, whose order, uneven filling of the orbitals or slight distortion can give a site a gradient or an asymmetry that the structure's symmetry forbids. Where it makes a site's atoms differ, the largest is given. An NQR line leaves out the hyperfine field of that order, which would split it.", "The remaining notes are on the crystal's structure and ground state.", "r²SCAN can choose the wrong magnetic order, or give one to a crystal that really has none."], "caution": "Some of these results are doubtful; see the notes after them.", "values": {"sites": {"Y": {"Vzz_1e21_V_per_m2": -3.61, "asymmetry": 0.79}, "Cr": {"Vzz_1e21_V_per_m2": -1.24, "asymmetry": 0.94, "Vzz_axis": "towards a neighbouring Se", "isotope": "53Cr", "quadrupole_coupling_size_MHz": 4.51, "highest_NQR_line_MHz": 2.57}, "Se1": {"Vzz_1e21_V_per_m2": 6.08, "asymmetry": 0.89}, "Se2": {"Vzz_1e21_V_per_m2": -8.22, "asymmetry": 0.15}, "Se3": {"Vzz_1e21_V_per_m2": 3.18, "asymmetry": 0.87}}}, "structure": {"cell": {"a": 8.467, "b": 3.861, "c": 13.184}, "sites": [["Y", "4c", 0.0586, 0.25, 0.1744], ["Cr", "4c", 0.3313, 0.25, 0.9553], ["Se", "4c", 0.1995, 0.25, 0.7841], ["Se", "4c", 0.3472, 0.25, 0.5165], ["Se", "4c", 0.5042, 0.25, 0.1077]], "relaxed_in": "r²SCAN", "starting_structure": "a guess, made by putting other elements into another crystal's structure, and relaxing or resizing it with learned potentials"}, "ground_state": {"method": "r²SCAN", "program": "dft", "energy_above_hull_meV_per_atom": 55, "magnetic_order": "antiferromagnetic", "kind_of_order_is_decided_in_this_method": false}, "notes_on_the_results": {"notes": ["By Löwdin's projections, Cr's d orbitals hold 4.76 electrons, and dxy + dx²−y² − (dxz + dyz)/2 − dz² is −0.01, with z along the axis of Vzz. These counts move charge from anions to cations, so they compare only between sites with like neighbours, and to about 0.03 electron. A positive imbalance makes Vzz more positive, but uneven p orbitals, which aren't counted, often outweigh it.", "Where the asymmetry is near 1, Vzz's sign and axis say little.", "The remaining notes are on the crystal's structure and ground state.", "The magnetic order is undecided, since the lowest states are too close to rank with confidence.", "The gap depends on the order: in r²SCAN and on the same k-points, another state, with a net moment of 3.0 μB per formula unit, has a gap that is 0.23 eV narrower.", "Without a U, the gap in r²SCAN of a compound with moments on an open d shell can be several times too narrow."]}, "run_times": {"this_property": ["r²SCAN single point with electric field gradients (20 atoms, 84 k-points, spin-polarised): 67 s on 16 vCPUs (AMD EPYC).", "r²SCAN single point (20 atoms, 84 k-points, spin-polarised): 70 s on 16 vCPUs (AMD EPYC).", "Together these used 37 vCPU-minutes."]}}